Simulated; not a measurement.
{"formula": "MnCo4Ge6", "space_group": "I-42m", "property": "electric field gradients and quadrupole couplings", "method": {"name": "r²SCAN", "program": "dft", "known_error": "In our tests on 74 crystals, none a known magnet or with a U, 83 quadrupole couplings lay typically 10% from the measured ones, but small ones can be far off, and in four salts with nearly degenerate d orbitals Fe's Mössbauer splittings were mostly 1.6 to 3 times too large."}, "notes": ["The gradients are for atoms at rest. Vzz is the tensor's principal value of largest size. A coupling is the size of eQVzz/h, for the isotope's tabulated quadrupole moment Q (Stone, IAEA, INDC(NDS)-0833, 2021). A site's number counts its element's sites in the structure's order.", "The gradients are those of the magnetic state, whose order, uneven filling of the orbitals or slight distortion can give a site a gradient or an asymmetry that the structure's symmetry forbids. Where it makes a site's atoms differ, the largest is given. An NQR line leaves out the hyperfine field of that order, which would split it.", "The remaining notes are on the crystal's structure and ground state.", "r²SCAN puts the magnetic metals Cr, Fe and Co too low in energy beside many of their compounds, so one that has been made can seem unstable, most of all where that element is among its competing phases.", "r²SCAN can give a metal moments that are too large, or that the real one lacks, and can choose the wrong order."], "caution": "Some of these results are doubtful; see the notes after them.", "values": {"sites": {"Mn": {"Vzz_1e21_V_per_m2": 5.05, "asymmetry": 0.0, "isotope": "55Mn", "quadrupole_coupling_size_MHz": 40.3, "highest_NQR_line_MHz": 12.1}, "Co": {"Vzz_1e21_V_per_m2": -2.69, "asymmetry": 0.26, "Vzz_axis": "at right angles to c", "isotope": "59Co", "quadrupole_coupling_size_MHz": 27.3, "highest_NQR_line_MHz": 5.82}, "Ge1": {"Vzz_1e21_V_per_m2": 17.4, "asymmetry": 0.66, "isotope": "73Ge", "quadrupole_coupling_size_MHz": 82.5, "highest_NQR_line_MHz": 13.3}, "Ge2": {"Vzz_1e21_V_per_m2": -16.7, "asymmetry": 0.2, "isotope": "73Ge", "quadrupole_coupling_size_MHz": 79.2, "highest_NQR_line_MHz": 13.2}}}, "structure": {"cell": {"a": 6.077, "c": 8.584}, "sites": [["Mn", "2a", 0, 0, 0], ["Co", "8i", 0.1829, 0.1829, 0.4226], ["Ge", "4c", 0, 0.5, 0], ["Ge", "8i", 0.1628, 0.1628, 0.7082]], "relaxed_in": "r²SCAN", "starting_structure": "a calculated one from the Alexandria database"}, "ground_state": {"method": "r²SCAN", "program": "dft", "energy_above_hull_meV_per_atom": 66, "magnetic_order": "ferromagnetic", "kind_of_order_is_decided_in_this_method": false}, "notes_on_the_results": {"notes": ["By Löwdin's projections, Co's d orbitals hold 8.06 electrons, and dxy + dx²−y² − (dxz + dyz)/2 − dz² is −0.14, with z along the axis of Vzz. These counts move charge from anions to cations, so they compare only between sites with like neighbours, and to about 0.03 electron. A positive imbalance makes Vzz more positive, but uneven p orbitals, which aren't counted, often outweigh it.", "At Mn, Ge1 and Ge2, a coarser mesh of k-points may change the gradient by up to a quarter, or by 0.04 × 10²¹ V/m² where it is small.", "The remaining notes are on the crystal's structure and ground state.", "The magnetic order is undecided, since the lowest states are too close to rank with confidence."]}, "run_times": {"this_property": ["r²SCAN single point with electric field gradients, 2 runs (11 atoms, spin-polarised): 42 s (8×8×8 k-mesh) and 80 s (11×11×11 k-mesh) on 16 vCPUs (AMD EPYC).", "r²SCAN single point (11 atoms, 8×8×8 k-mesh, spin-polarised): 43 s on 16 vCPUs (AMD EPYC).", "Together these used 44 vCPU-minutes."]}}